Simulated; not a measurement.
{"formula": "MgCo4(P2O7)4", "space_group": "P1", "property": "magnetic ground state among collinear orders", "method": {"name": "r²SCAN+U (U = 2.3 eV on Co)", "program": "dft", "known_error": "On oxides and halides with a U in our tests, it told rightly whether a magnet has a net moment or is an antiferromagnet in 158 of 184, missed measured ordered moments by 0.3 μB on average, and gave an order to 10 of 11 that really have none. Its competing phases and elements may have used any of our builds. Put on one zero, their energies agreed within 0.13 meV per atom in nine of ten, but about one magnetic run in fifty ended in another state."}, "notes": ["The moments are spins alone, and a site's is that within a sphere whose radius is about 0.4 of its atom's shortest bond.", "A label such as Co1 counts that element's sites, in the structure's order.", "In our tests on oxides, the gap in r²SCAN with a U missed measured ones by 0.5 eV on average, and was about as often too wide as too narrow."], "caution": "Some of these results are doubtful; see the notes after them.", "structure": {"cell": {"a": 6.72, "b": 7.9, "c": 9.282, "alpha": 90.02, "beta": 108.95, "gamma": 90.52}, "sites": [["Mg", "1a", -0.0022, -0.0059, -0.0009], ["Co", "1a", 0.448, 0.8921, 0.5337], ["Co", "1a", 0.4566, 0.845, 0.0348], ["Co", "1a", 0.889, 0.3495, 0.5404], ["Co", "1a", 0.8864, 0.3914, 0.047], ["P", "1a", 0.1006, 0.1382, 0.3384], ["P", "1a", 0.1198, 0.5795, 0.8375], ["P", "1a", 0.2277, 0.6651, 0.2489], ["P", "1a", 0.234, 0.0764, 0.7446], ["P", "1a", 0.6412, 0.5381, 0.2429], ["P", "1a", 0.6393, 0.2026, 0.7389], ["P", "1a", 0.696, 0.0213, 0.3378], ["P", "1a", 0.7132, 0.7087, 0.8272], ["O", "1a", 0.0263, 0.1631, 0.6833], ["O", "1a", 0.0287, 0.5627, 0.2036], ["O", "1a", 0.0493, 0.176, 0.168], ["O", "1a", 0.0866, 0.2899, 0.4316], ["O", "1a", 0.0899, 0.5108, 0.6818], ["O", "1a", 0.0984, 0.449, 0.9514], ["O", "1a", 0.2218, 0.8093, 0.1343], ["O", "1a", 0.2479, 0.0135, 0.9062], ["O", "1a", 0.2644, 0.9293, 0.6486], ["O", "1a", 0.2681, 0.7304, 0.4108], ["O", "1a", 0.3155, 0.0544, 0.3933], ["O", "1a", 0.3315, 0.6768, 0.8963], ["O", "1a", 0.4039, 0.532, 0.2425], ["O", "1a", 0.4134, 0.2174, 0.7598], ["O", "1a", 0.5717, 0.7142, 0.6617], ["O", "1a", 0.5671, 0.0222, 0.1652], ["O", "1a", 0.643, 0.0331, 0.6599], ["O", "1a", 0.6391, 0.8721, 0.4216], ["O", "1a", 0.6634, 0.7082, 0.1704], ["O", "1a", 0.6793, 0.3494, 0.6483], ["O", "1a", 0.6741, 0.3913, 0.1458], ["O", "1a", 0.6819, 0.1961, 0.3968], ["O", "1a", 0.6948, 0.5387, 0.8933], ["O", "1a", 0.7021, 0.8607, 0.9277], ["O", "1a", 0.7812, 0.5321, 0.4074], ["O", "1a", 0.7983, 0.194, 0.9003], ["O", "1a", 0.9355, -0.008, 0.3474], ["O", "1a", 0.9539, 0.7302, 0.8278]], "relaxed_in": "r²SCAN+U (U = 2.3 eV on Co)", "starting_structure": "a calculated one from the Materials Project"}, "values": {"magnetic_order": "ferrimagnetic", "kind_of_order_is_decided_in_this_method": false, "net_moment_μB_per_formula_unit": 2.0, "magnetisation_T": 0.05, "site_moments_μB": {"Co1": -0.96, "Co2": 2.74, "Co3": 3.0, "Co4": -3.06, "O2": -0.06, "O3": -0.03, "O4": 0.08, "O6": -0.1, "O7": 0.06, "O12": 0.07, "O16": 0.08, "O17": -0.03, "O18": 0.05, "O20": 0.07, "O21": -0.13, "O23": -0.07, "O24": 0.04, "O25": 0.09, "O26": -0.06}, "list_of_orders": [{"order": "the ground state's order (spins opposed in all of the Co3–Co4 pairs at 4.59 Å, all of the Co2–Co4 pairs at 4.60 Å, all of the Co1–Co3 pairs at 4.64 Å and all of the Co1–Co2 pairs at 4.66 Å)", "energy_meV_per_magnetic_atom": -7.5}, {"order": "spins opposed in none of the Co3–Co4 pairs at 4.59 Å, none of the Co2–Co4 pairs at 4.60 Å, all of the Co1–Co3 pairs at 4.64 Å and all of the Co1–Co2 pairs at 4.66 Å", "energy_meV_per_magnetic_atom": -4.2}, {"order": "spins opposed in all of the Co3–Co4 pairs at 4.59 Å, all of the Co2–Co4 pairs at 4.60 Å, none of the Co1–Co3 pairs at 4.64 Å and all of the Co1–Co2 pairs at 4.66 Å", "energy_meV_per_magnetic_atom": -4.1}, {"order": "parallel spins", "energy_meV_per_magnetic_atom": 0}]}, "ground_state": {"method": "r²SCAN+U", "program": "dft", "energy_above_hull_meV_per_atom": 106}, "notes_on_the_results": {"notes": ["By their coarse meshes of k-points, the list's energies can be several meV off.", "The magnetic order is undecided, since the lowest states are too close to rank with confidence. One of them has opposed spins and no net moment, and the values are for another. Spins are opposed in all of the Co3–Co4 pairs at 4.59 Å and in all of the Co2–Co4 pairs at 4.60 Å.", "This is the lowest state found from 43 collinear starts. The list's distances and energies, per Co, are from rougher runs with fewer k-points, on the structure relaxed from parallel spins. With the full k-points, and relaxed only where that promised a gain, this state lies 7.5 meV per Co below parallel spins. Relaxing this order promised next to no gain, so its structure is the one to which the parallel start relaxed. The list leaves out further states, from −3.3 up.", "The electrons with a U may settle in several states, and this is the lowest that a search found in this cell. A run that starts from free atoms' orbitals, with high parallel spins, ends instead in another metallic state. That lies 13 meV per atom above the lowest state that a search of the orbitals finds, with both on a starting guess that a learned potential had relaxed and DFT hadn't."]}}